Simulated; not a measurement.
{"property": "adsorption energy", "adsorbate": "Si2H6", "adsorbate_name": "disilane", "adsorbate_formula": "H6Si2", "surface": "bare Al(111)", "series": ["Adsorption of Si2H6 on the close-packed faces of bare metals, changing the metal"], "definition": "The energy of the slab with one adsorbate, less those of the relaxed clean slab and the free adsorbate, so that a negative one means binding. It has no zero-point, thermal or spin–orbit term.", "method": "Plane-wave PAW DFT, with a dipole correction and Gaussian smearing of 0.2 eV, extrapolated to none. r²SCAN+rVV10 relaxed the slabs at a cutoff of 570 eV with a shifted 2×2 mesh, and their energies are single points with a Γ-centred 3×3 mesh. rev-vdW-DF2 and vdW-DF2 each relaxed the lowest structure and its references again, with no search of its own (so a looser form may be lower in it) and with the slab scaled to its own lattice, at 510 eV (570 for vdW-DF2). The free adsorbate is in a box, at Γ with 0.01 eV of smearing. The DFT code's cutoffs are the middle of a smooth edge, and its single points have its search for lower electronic states. The slab's runs have no spin.", "slab": "The slab was cut from the bulk crystal, with 4 atomic layers. The lowest 2 are held at the bulk's places. Its cell has 64 Al, and one adsorbate on one side, which is 0.91 per nm².", "search": "The learned potential PET-MAD with D3 and another learned potential proposed poses from 240 starts and 48 further moves. DFT took a few steps in 10 trials, and went on to relax 5. The search was for the whole molecule, and didn't look for its reactions, whose products may lie much lower. Starts were put in contact, so a barrier may lie between the gas and a structure here.", "known_errors": "Against 16 measured energies of NH₃ and small organic molecules on Cu, Ag, Au and Pt, r²SCAN+rVV10 failed our check. It missed them by 0.22 eV on average (31% of their mean), always binding too strongly, and changes between like cases by 0.22 eV (42%). The other methods' errors in the energies were 11% in rev-vdW-DF2, 34% in vdW-DF2 and 55% in RPBE (4 cases). None of those adsorbates had Si. Against the RPA on its own structures, on Cu, Ru, Mo and TiN, r²SCAN+rVV10 bound molecules more strongly by 0.42 eV on average (44%, in 38 cases), and atoms and radicals by 0.45 eV (12%, in 17). rev-vdW-DF2 did so by 21% and 13%. In 70 random cases, two searches that were at least as thorough as this one differed by over 0.05 eV in five (by up to 1.2 eV, or about 50%), and in a sixth only one of them found a minimum with the molecule whole. So a lower structure is missed in a few per cent or more. In 25 cases, 1.3 to 2 times the area moved the energy by 0.02 eV on average (1%), and 0.19 at most. On ten metallic faces two more held layers moved CO's and O's energies by 0.06 eV on average (2%), and by 0.13 at most.", "adsorption_energy_eV": {"r²SCAN+rVV10": -0.29, "rev-vdW-DF2": -0.32, "vdW-DF2": -0.29}, "agreement": "The 3 functionals agree on the sign. They span 0.03 eV, or 10% of r²SCAN+rVV10's value.", "in_r²SCAN+rVV10": {"geometry": {"about": "A bond here is a distance within 0.4 Å of the sum of two covalent radii, or 0.3 Å with H.", "binding": "No atom of it is within bonding distance of the surface, and it has no ordinary hydrogen bond.", "pair_that_comes_nearest_to_a_bond_ang": {"adsorbate H to surface Al": 2.87}, "height_of_its_lowest_Si_over_the_outermost_Al_ang": 3.87, "its_most_changed_bonds_free_and_adsorbed_ang": {"Si–Si": [[2.335, 2.343]], "Si–H": [[1.485, 1.489], [1.485, 1.487], [1.485, 1.487], [1.485, 1.487]]}, "largest_move_in_the_slab_but_for_H_ang": {"Al": 0.03}, "shortest_distance_to_its_periodic_images_ang": 7.12}, "parts_of_the_energy_eV": {"straining_the_slab": 0.0, "straining_the_adsorbate": 0.02, "joining_the_two_in_those_shapes": -0.31}, "rVV10's_term_within_the_whole_eV": -0.2, "bader_charges_e": {"warning": "Some basins in these runs were ill defined or lay off the nuclei, so these charges are less sure than usual.", "net_on_the_adsorbate's_atoms": -0.06}, "dipole_of_the_free_adsorbate_debye": 0.0, "work_function_clean_and_covered_eV": [4.17, 4.06], "other_relaxed_structures": [{"binding": "It is split into 2 × SiH3 (bonded to the surface's Al). Within the adsorbate 1 Si–Si bond opened.", "energy_from_the_same_zero_eV": -0.19}], "structure": {"about": "In Å, from the slab's nearest atom, with z along the outward normal.", "cell_ang": [[11.281, 0.0, 0.0], [-5.641, 9.77, 0.0], [0.0, 0.0, 28.0]], "adsorbate": ["Si -2.65 0.87 3.97", "H -2.32 2.29 3.67", "H -3.67 0.40 2.99", "H -3.25 0.80 5.33", "Si -0.73 -0.46 3.89", "H 0.23 0.03 2.86", "H -1.07 -1.87 3.58", "H -0.04 -0.42 5.21"], "nearest_atoms_of_the_slab": ["Al 0.00 0.00 0.00", "Al -2.82 0.00 0.01", "Al -5.64 0.00 0.03", "Al -1.41 -2.44 0.02", "Al -4.23 2.44 0.02", "Al -1.41 2.44 0.03", "Al 2.82 0.00 0.03", "Al 1.41 2.44 0.02", "Al 1.41 -2.44 0.03", "Al -4.23 -2.44 0.03"]}}, "as_the_other_functionals_relaxed_it": {"rev-vdW-DF2": {"lattice_longer_by_percent": 1.3, "distance_from_its_H_to_Al_ang": 2.78}, "vdW-DF2": {"lattice_longer_by_percent": 2.6, "distance_from_its_H_to_Al_ang": 3.16}}, "orbital_levels_from_the_vacuum_eV": {"about": "An empty level within 1.2 eV of the vacuum is left out.", "r²SCAN+rVV10": {"free_adsorbate": {"highest_filled": -7.5}}}, "runs_below": "They are those on the slab with its adsorbate, and any that ran out of memory. The references' had like inputs, and are left out with their warnings. The first steps were stopped after six on purpose, which the DFT code can call a failure.", "run_times": ["relaxations with a learned potential, and not DFT (72 atoms): 18 s on one shared H100.", "search for poses with the learned potential PET-MAD-S 1.6.0 and D3 (72 atoms): 1,054 s on 16 vCPUs (AMD EPYC).", "r²SCAN+rVV10 first steps from several poses in the DFT code, 3 runs (72 atoms): 185 to 535 s each on 8 vCPUs (Intel Xeon).", "r²SCAN+rVV10 relaxation, 5 runs (72 atoms): 26 to 89 s each on 8 vCPUs (AMD EPYC, Intel Xeon).", "r²SCAN+rVV10 single point, 4 runs (72 atoms): 115 to 254 s each on 8 vCPUs (Intel Xeon).", "rev-vdW-DF2 relaxation (72 atoms): 137 s on 8 vCPUs (AMD EPYC).", "rev-vdW-DF2 single point (72 atoms): 74 s on 8 vCPUs (Intel Xeon).", "vdW-DF2 relaxation (72 atoms): 165 s on 8 vCPUs (Intel Xeon).", "vdW-DF2 single point (72 atoms): 80 s on 8 vCPUs (Intel Xeon)."]}